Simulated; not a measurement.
{"formula": "Rb2NaCoH6", "space_group": "Fm-3m", "property": "Bader charges", "method": {"name": "r²SCAN, with Bader's analysis of the density", "program": "our DFT code", "known_error": "In our tests on over 100 crystals, our DFT code's and VASP's mean charges of an element differed by 0.01 e in the median, and by about 0.3 e at most, in perchlorates, where our DFT code's match a calculation with all the electrons."}, "notes": ["A Bader charge is not an oxidation state: in a salt it's usually smaller, and in an alloy it also counts how the atoms share the space.", "Our own script averages the atoms' charges, and gives any maximum of the density on a bond between two like atoms of a non-metal or metalloid to those atoms.", "The remaining notes are on the crystal's structure and ground state.", "The gap in r²SCAN is typically 20 to 30% too narrow, by our tests."], "values": {"mean_charges_e": {"Rb": 0.77, "Na": 0.86, "Co": 0.54, "H": -0.49}, "mean_basin_volumes_Å3": {"Rb": 25.3, "Na": 10.7, "Co": 11.6, "H": 10.2}}, "structure": {"cell": {"a": 8.12}, "sites": [["Rb", "8c", 0.25, 0.25, 0.25], ["Na", "4a", 0, 0, 0], ["Co", "4b", 0.5, 0.5, 0.5], ["H", "24e", 0.3055, 0, 0]], "relaxed_in": "r²SCAN", "starting_structure": "a calculated one from the Alexandria database"}, "ground_state": {"method": "r²SCAN", "program": "our DFT code", "energy_above_hull_meV_per_atom": 23, "magnetic_order": "none"}, "run_times": {"this_property": ["Our DFT code, r²SCAN single point with Bader charges (10 atoms, 7×7×7 k-mesh): 5 s on 4 vCPUs (Intel Xeon)."]}}